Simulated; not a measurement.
{"formula": "Be(NO3)2·4H2O", "space_group": "I-42d", "property": "band gap", "method": {"name": "HSE06, without phonons or spin–orbit coupling, but for the values that name the coupling", "program": "dft", "known_error": "In our tests on crystals of molecules or rare-gas atoms, HSE06's gap was 2 to 4.6 eV narrower than our G₀W₀'s and 3.8 narrower than one measured band gap, though 0.3 above one edge of absorption."}, "notes": ["The nitrate ion also absorbs light near 4.1 eV, by an excitation within the ion, which a band gap leaves out (in water at 303 nm: Holliman et al., 2017, Sci. Rep. 7, 11105).", "HSE06's band edges were sought on its k-mesh, at points where the ground state's bands lie at or near their edges, and where its own levels pointed to a narrower gap. So a place that symmetry doesn't fix is usually taken from those bands, and is only rough.", "Coordinates of k are in the reciprocal axes of the conventional cell."], "values": {"band_gap_eV": 5.68, "gap_type": "indirect", "valence_top_at": "Γ", "conduction_bottom_at": "near k = (0, 0, 0.55)", "least_direct_gap_eV": 5.73, "least_direct_gap_at": "near k = (0, 0, 0.47)", "band_gap_with_spin_orbit_eV": 5.68}, "structure": {"cell": {"a": 11.509, "c": 6.046}, "sites": [["N", "8d", 0.3064, 0.25, 0.125], ["H", "16e", 0.0166, 0.1401, 0.7343], ["H", "16e", 0.1126, 0.6449, 0.4059], ["Be", "4a", 0, 0, 0], ["O", "8d", 0.196, 0.25, 0.125], ["O", "16e", 0.0336, 0.6124, 0.3953], ["O", "16e", 0.1413, 0.1578, 0.5848]], "relaxed_in": "r²SCAN+rVV10", "starting_structure": "a measured one from the Crystallography Open Database"}, "ground_state": {"method": "r²SCAN+rVV10", "program": "dft", "energy_above_hull_meV_per_atom": 0, "band_gap_eV": 4.16, "magnetic_order": "none"}, "notes_on_the_results": {"notes": ["Spin–orbit coupling doesn't change the gap in r²SCAN on this structure, and so is taken not to change HSE06's.", "The remaining notes are on the crystal's structure and ground state.", "Its volume ends 5% smaller than in the measured structure from which it began. The calculation leaves out thermal and zero-point expansion."]}, "run_times": {"this_property": ["HSE06 single point with band energies (42 atoms, 3×3×3 k-mesh, bands at 6 k-points): 24 s on 16 vCPUs (AMD EPYC).", "r²SCAN single point (42 atoms, 24 k-points): 18 s on 4 vCPUs (Intel Xeon).", "r²SCAN single point (42 atoms, 96 k-points): 22 s on 16 vCPUs (Intel Xeon).", "r²SCAN single point with band energies, 3 runs (42 atoms, 24 k-points): from 9 s (bands at 15 k-points) to 18 s (bands at 34 k-points) on 16 vCPUs (Intel Xeon), summing to 37 s.", "r²SCAN+SOC single point with band energies (42 atoms, 24 k-points, with a search for the band edges over many further k-points): 2.0 min on 16 vCPUs (Intel Xeon).", "Together these used 56 vCPU-minutes.", "Of these, the runs added for a study of the band edges with spin–orbit coupling (methods run: r²SCAN, r²SCAN+SOC) used 50 vCPU-minutes.", "A calculation may also rest on runs that weren't added for it."]}}